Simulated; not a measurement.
{"formula": "Ag2MgSiSe3S", "space_group": "Cm", "property": "phonon spectrum", "method": {"name": "harmonic phonons by finite displacements in r²SCAN", "program": "The DFT code for the forces and phonopy 4.13 for the dynamical matrices, with our own scripts for the force constants, their interpolation and the sums", "known_error": "In our tests of r²SCAN on insulators without moments, the highest optical frequency at Γ, without any longitudinal shift, was typically 1.3% from the measured one (91 crystals) and the entropy at 298 K 1.2% (62), with nine in ten within about 6 and 4%, but one soft polar mode was 30% too low. Those tests had phonopy's usual interpolation, and not this one, which hasn't been tested against measurement. It's least sure for the softest sound waves, which it can make too stiff or too soft, and so for the displacements, above all in layers, chains or molecules."}, "notes": ["The force constants are from frozen waves at 6 distinct wavevectors, on a superlattice that is at least 11 Å across.", "The LO–TO splitting is from Born charges and ε∞ found by perturbation theory with r²SCAN.", "The optical frequencies at Γ are without the shift of the longitudinal modes.", "The sums over the modes are given whether or not the crystal survives to each temperature, and leave out anharmonicity and thermal expansion.", "An instability between the calculated wavevectors could be missed, as could a weak one to a uniform strain.", "The Debye temperature is that of a Debye spectrum with the same mean frequency, and can lie far from the usual one, which rests on the sound waves.", "Wavevectors q are in the reciprocal axes of the conventional cell. After ≡ comes the shortest equivalent one.", "The remaining notes are on the crystal's structure and ground state.", "r²SCAN puts Cu's and Ag's filled d levels too high, so such a compound's gap is typically 0.6 to 1.1 eV too narrow, and can close."], "structure": {"cell": {"a": 7.998, "b": 8.095, "c": 7.183, "beta": 123.52}, "sites": [["Ag", "4b", 0, 0.2327, 0], ["Mg", "2a", 0.4898, 0, 0.482], ["Si", "2a", 1.0006, 0, 0.4858], ["Se", "2a", 0.6573, 0, 0.2548], ["Se", "4b", 0.1082, 0.2273, 0.7121], ["S", "2a", 0.1167, 0, 0.2787]], "relaxed_in": "r²SCAN", "starting_structure": "a calculated one from the Open Quantum Materials Database"}, "values": {"has_imaginary_modes": false, "highest_frequency_cm-1": 496, "optical_frequencies_at_gamma_cm-1": [40, 44, 47, 60, 62, 119, 131, 141, 142, 157, 173, 175, 209, 242, 255, 260, 262, 307, 391, 404, 469], "highest_longitudinal_frequency_at_gamma_cm-1": 496, "frequencies_at_zone_boundary_cm-1": {"q = (1/2, 1/2, 1/2)": [22, 31, 38, 43, 56, 62, 82, 117, 124, 129, 137, 144, 156, 164, 177, 191, 239, 245, 260, 278, 313, 399, 405, 480], "q = (1, 0, 0) ≡ (0, 1, 0)": [25, 35, 42, 44, 54, 56, 69, 72, 121, 129, 136, 142, 162, 164, 183, 210, 242, 260, 262, 263, 309, 404, 411, 482], "q = (1/2, 1/2, 0)": [26, 30, 37, 46, 56, 60, 83, 120, 121, 127, 137, 146, 156, 167, 170, 193, 241, 243, 260, 276, 315, 400, 414, 470], "q = (1, 0, 1/2)": [26, 34, 43, 44, 53, 60, 63, 69, 119, 131, 136, 150, 150, 164, 190, 207, 241, 258, 261, 265, 309, 406, 415, 478], "q = (0, 0, 1/2)": [27, 29, 29, 42, 45, 67, 69, 89, 103, 126, 138, 143, 167, 170, 170, 211, 239, 255, 261, 261, 309, 398, 418, 487]}, "dispersion_cm-1": {"(ζ, 0, 0)": {"ζ = 0": [0, 0, 0, 40, 44, 47, 60, 62, 120, 134, 141, 145, 157, 174, 175, 210, 241, 259, 260, 264, 315, 391, 429, 470], "ζ = 1/4*": [19, 20, 40, 40, 43, 53, 64, 75, 118, 132, 143, 150, 156, 172, 172, 205, 242, 253, 261, 265, 316, 395, 425, 470], "ζ = 1/2*": [26, 29, 32, 48, 50, 59, 68, 97, 120, 141, 144, 149, 152, 165, 173, 197, 242, 251, 262, 265, 316, 402, 416, 472], "ζ = 3/4*": [24, 34, 34, 52, 52, 57, 70, 84, 123, 130, 141, 144, 160, 162, 182, 203, 242, 255, 262, 265, 312, 404, 412, 478], "ζ = 1": [25, 35, 42, 44, 54, 56, 69, 72, 121, 129, 136, 142, 162, 164, 183, 210, 242, 260, 262, 263, 309, 404, 411, 482]}, "(0, ζ, 0)": {"ζ = 0": [0, 0, 0, 40, 44, 47, 60, 62, 119, 131, 143, 145, 158, 173, 177, 209, 244, 255, 262, 284, 307, 405, 411, 469], "ζ = 1/4*": [17, 22, 32, 45, 46, 49, 59, 70, 118, 130, 142, 145, 156, 172, 177, 206, 243, 254, 261, 285, 307, 404, 411, 470], "ζ = 1/2*": [26, 36, 42, 46, 48, 57, 61, 88, 121, 128, 137, 143, 153, 173, 177, 203, 241, 253, 260, 283, 307, 404, 409, 473], "ζ = 3/4*": [27, 35, 43, 45, 53, 61, 66, 78, 123, 127, 135, 142, 157, 170, 181, 206, 241, 255, 262, 272, 309, 406, 408, 479], "ζ = 1": [25, 35, 42, 44, 54, 56, 69, 72, 121, 129, 136, 142, 162, 164, 183, 210, 242, 260, 262, 263, 309, 404, 411, 482]}, "(0, 0, ζ)": {"ζ = 0": [0, 0, 0, 40, 44, 47, 60, 62, 120, 136, 141, 145, 157, 173, 175, 209, 241, 256, 260, 263, 308, 391, 415, 486], "ζ = 1/8*": [11, 12, 27, 41, 45, 45, 60, 62, 119, 135, 141, 144, 159, 173, 175, 209, 241, 256, 260, 262, 308, 392, 415, 486], "ζ = 1/4*": [21, 21, 38, 42, 46, 54, 63, 63, 115, 133, 141, 142, 162, 171, 173, 210, 240, 256, 260, 262, 308, 394, 416, 486], "ζ = 3/8*": [26, 27, 31, 42, 46, 66, 67, 77, 109, 128, 139, 143, 165, 170, 171, 210, 239, 255, 261, 261, 309, 397, 417, 487], "ζ = 1/2": [27, 29, 29, 42, 45, 67, 69, 89, 103, 126, 138, 143, 167, 170, 170, 211, 239, 255, 261, 261, 309, 398, 418, 487]}}, "density_of_states": {"bin_width_cm-1": 25, "percent_of_modes": [3, 15, 11, 4, 5, 12, 10, 4, 2, 6, 9, 1, 4, 0, 0, 1, 7, 0, 1, 3]}, "mean_frequency_cm-1": 178, "mean_frequency_by_element_cm-1": {"Ag": 71, "Mg": 228, "Si": 359, "Se": 147, "S": 255}, "debye_temperature_of_the_mean_frequency_K": 342, "widest_gap_cm-1": 72, "branch_groups": [{"branches": 16, "range_cm-1": [0, 211], "kinetic_energy_percent": {"Se": 49, "Ag": 37}}, {"branches": 4, "range_cm-1": [239, 285], "kinetic_energy_percent": {"Mg": 39, "S": 33, "Se": 21}}, {"branches": 1, "range_cm-1": [307, 319], "kinetic_energy_percent": {"Mg": 46, "S": 42}}, {"branches": 2, "range_cm-1": [391, 430], "kinetic_energy_percent": {"Si": 83, "Se": 14}}, {"branches": 1, "range_cm-1": [469, 496], "kinetic_energy_percent": {"Si": 61, "S": 37}}], "zero_point_energy_meV_per_atom": 33.1, "vibrational_free_energy_meV_per_atom": {"50 K": 32, "100 K": 26, "200 K": 2, "298 K": -32, "600 K": -177, "1000 K": -429}, "vibrational_entropy_J_per_K_mol_atoms": {"50 K": 7.3, "100 K": 15.7, "200 K": 28.5, "298 K": 37.3, "600 K": 54.0, "1000 K": 66.6}, "isochoric_heat_capacity_J_per_K_mol_atoms": {"50 K": 9.1, "100 K": 15.5, "200 K": 21.0, "298 K": 22.9, "600 K": 24.4, "1000 K": 24.7}, "isochoric_specific_heat_at_298_K_J_per_g_K": 0.342, "mean_on_site_force_constant_N_per_m": {"Ag": 49, "Mg": 84, "Si": 240, "Se": 130, "S": 146}, "rms_displacement_along_one_axis_at_298_K_Å": {"Ag": 0.196, "Mg": 0.139, "Si": 0.106, "Se": 0.132, "S": 0.127}, "rms_displacement_along_one_axis_at_0_K_Å": {"Ag": 0.057, "Mg": 0.064, "Si": 0.05, "Se": 0.047, "S": 0.055}, "rms_displacement_by_axis_at_298_K_Å": {"Ag": {"a": 0.21, "b": 0.207, "c": 0.178}, "Mg": {"a": 0.13, "b": 0.132, "c": 0.147}, "Si": {"a": 0.104, "b": 0.106, "c": 0.107}, "Se": {"a": 0.14, "b": 0.129, "c": 0.133}, "S": {"a": 0.109, "b": 0.143, "c": 0.112}}}, "ground_state": {"method": "r²SCAN", "program": "dft", "energy_above_hull_meV_per_atom": 53, "magnetic_order": "none"}, "notes_on_the_results": {"notes": ["For the interpolation, each force constant, apart from the dipoles' part, which is summed by Ewald's method, is shared among its pair's periodic images, with weights that fall as the seventh power of their distance, and the shares are then adjusted to meet Born and Huang's conditions of rotational invariance and zero stress. That leaves the modes at the superlattice's own wavevectors as they were calculated.", "The zone's boundary is listed only where a wave doubles the cell. The softest mode there has 71% of its kinetic energy on Ag and 24% on Se. Ag moves furthest.", "The dispersion's lines are in the reciprocal axes of the conventional cell, and run from Γ up to the wave that doubles the primitive cell. A point with * is interpolated, which is least sure for the lowest branches, and can make a real mode imaginary, or an imaginary one real. At ζ = 0 the longitudinal modes have their shift for that direction."]}, "run_times": {"this_property": ["r²SCAN single point, 29 runs (8 atoms, 128 k-points): 25 to 38 s each on 4 vCPUs, summing to 15 min.", "r²SCAN single point, 92 runs (16 atoms, 64 k-points): 10 to 35 s each on 16 vCPUs (AMD EPYC), summing to 27 min.", "r²SCAN DFPT permittivity and Born charges with their ground state (8 atoms, 128 k-points, further k-points of its own for the field's response): 68 s on 16 vCPUs (AMD EPYC).", "phonopy, phonon spectrum and thermal properties from given force constants (8 atoms): 2 s on 4 vCPUs (AMD EPYC).", "phonopy, phonon spectrum and thermal properties from given force constants (8 atoms): 10 s on 1 vCPU (Intel Xeon).", "phonopy, phonon density of states from given force constants (8 atoms): 4 s on 1 vCPU (Intel Xeon).", "phonopy, phonon dispersion from given force constants (8 atoms): 1 s on 1 vCPU (Intel Xeon).", "Together these used 8.5 vCPU-hours."]}}